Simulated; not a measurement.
{"title": "H• breaking the Ge–Ge back bond of (*Ge)(*Si)GeCl₂, on Si₀.₅Ge₀.₅(100)-(2×1), with one Cl on each dimer atom (after 1 Cl₂), at site 5", "sort": "a radical's attack on a back bond", "process": "chemical etching, by neutral molecules or atoms in a vacuum, with no ions, light or solvent", "equation": "(*Ge)(*Si)GeCl₂ + H(g) → (*Si)GeHCl₂ + *Ge•", "notation": "A star marks an atom that is bound to the rest of the solid, a dot a dangling bond, and (g) one molecule or atom in the gas.", "surface": "Si₀.₅Ge₀.₅(100)-(2×1), with one Cl on each dimer atom. The surface had already been through (*Ge)(*Si)(*SiCl)GeCl + Cl₂(g) → (*Ge)(*Si)GeCl₂ + *SiCl₂. Each earlier step gave the lowest such product that a search found, whatever its barrier.", "molecules": ["H, hydrogen atom"], "series": [{"series": "A radical breaks one of a surface atom's bonds (the surface: Si₀.₅Ge₀.₅(100)-(2×1), with one Cl on each dimer atom; the site: 5; the bond: to *Ge (a back bond); the atom's end groups: Cl₂; the atom's bonds to the solid: 2; the atom that the radical attacks: the reacting one; the earlier steps: 1 × Cl₂)", "what_changes": "the etchant", "here": "H"}, {"series": "A radical breaks one of a surface atom's bonds (the etchant: H; the surface: Si₀.₅Ge₀.₅(100)-(2×1), with one Cl on each dimer atom; the site: 5; the atom's end groups: Cl₂; the atom's bonds to the solid: 2; the atom that the radical attacks: the reacting one; the earlier steps: 1 × Cl₂; the kind of bond: one to the solid)", "what_changes": "the bond", "here": "to *Ge (a back bond)"}, {"series": "A radical breaks one of a surface atom's bonds (the etchant: H; the atom's end groups: Cl₂; the atom's bonds to the solid: 2; the atom that the radical attacks: the reacting one; the earlier steps: 1 × Cl₂; the kind of bond: one to the solid)", "what_changes": "the surface and its site, and where an atom has unlike bonds the one that breaks", "here": "Si₀.₅Ge₀.₅(100)-(2×1), with one Cl on each dimer atom; site 5; (*Ge)(*Si)GeCl₂; bond to *Ge (a back bond)"}, {"series": "A radical breaks one of a surface atom's bonds (the etchant: H; the surface: Si₀.₅Ge₀.₅(100)-(2×1), with one Cl on each dimer atom; the site: 5; the atom's end groups at first: Cl; the atom that the radical attacks: the reacting one; the kind of bond: one to the solid; the earlier steps' gas: Cl₂)", "what_changes": "the number of earlier steps on that atom, and where an atom has unlike bonds the one that breaks", "here": "1, (*Ge)(*Si)GeCl₂, bond to *Ge (a back bond)"}, {"series": "A radical breaks one of a surface atom's bonds (the etchant: H; the surface: Si₀.₅Ge₀.₅(100)-(2×1), with one X on each dimer atom; the site: atom 54, (*Ge)(*Si)GeX₂; the bond: to *Ge (a back bond); the atom's end groups: X₂; the atom's bonds to the solid: 2; the atom that the radical attacks: the reacting one; the earlier steps: 1 × X₂)", "what_changes": "the halogen X", "here": "Cl"}], "method": {"slab": "The slab was cut from the bulk crystal, with 7 atomic layers and an H-capped back. The lowest 2 layers and their H are held. For this record DFT relaxed all but the 32 held atoms of the slab's 82 (Ge₂₈Si₂₈H₁₆Cl₁₀), in a periodic cell of 11.07 by 11.07 Å at 90° (1.22 nm²) that is 25 Å high. The cell's sides and the held atoms' places were set beforehand, with our DFT code, another plane-wave PAW code.", "dft": "Plane-wave PAW DFT in VASP 6.6.1, with a cutoff of 500 eV, a 2×2 mesh of k-points shifted from Γ by 0.5 and 0.5 of a step, Gaussian smearing of 0.01 eV and a dipole correction. Each gas is one molecule in a box, at the same cutoff. The PAW datasets are VASP's Cl_h, Ge_GW, Ge_d, H_GW and Si, whose projectors are applied in real space on slabs. Of an element's two, the one with the d shell as valence is for its atoms in the bonds that the search named, those that leave, those bound to N, O or F before the step, and a gas's. Structures were converged on r²SCAN+rVV10's own forces, to 0.03 eV/Å unless a doubt says otherwise, by our optimiser, in which a learned potential only chooses the next point. Each energy is then a single point from a fresh start, with its total moment held at a whole number. Where a closed shell on a slab had orbitals that polarise easily, or a narrow gap, a start with opposed moments was tried too, and a triplet if that won, if the gap was narrow or, in r²SCAN+rVV10, if one atom had filled and empty levels close together. A molecule with a small gap was tried at other total moments. Other methods began from r²SCAN+rVV10's moments, and on a slab kept an open shell's total. The lowest state is given, and that search can miss a lower one. The values in HSE06-D3(BJ), rev-vdW-DF2 and RPBE are such single points on r²SCAN+rVV10's structures, and not those methods' own minima or saddles. RPBE has no dispersion term, so can put a state that dispersion binds, as it does a large adsorbed molecule, far too high. Short launches in RPBE start each run, seed its spins, and print the charges of r²SCAN+rVV10's orbitals, which they then hold still. Their energies and forces, of which VASP can warn, aren't used. HSE06's exact exchange is on VASP's coarser grid (PRECFOCK = Fast), which by an estimate puts about 1% of such cases off by 0.02 to 0.05 eV, or over 10% of a small value.", "search": "Paths were searched with the potential PET-MAD (PET-MAD-S 1.6, learned from r²SCAN without spin), with D3(BJ) added. From 1 choice of reacting atoms it relaxed 80 poses with the bonds half made, tried to climb from 2 of them to saddles, and drove the bonds from 26 other starts, and found 0 paths. One of the lowest paths was then tried in DFT. Each saddle has a negative curvature in DFT, and was followed down on both sides. A lower path, or another reaction altogether, may exist. Any barrier between the gas and the path's start wasn't searched for in DFT. Beside those counts, a second search from 22 new starts, with another learned potential, offered DFT one further path. The path that is given came from it. Paths that begin after some other reaction were refused. The lowest product was also sought by a second search, from new starts. Products with no other broken bond were also sought from every side of the bond. In a further try DFT led the etchant to the bond along 5 open lines, which PET-MAD had helped to choose. On a line, one of the etchant's atoms was held near points 0.2 Å apart while the rest relaxed roughly, and was then let go. Saddles were sought freely from the humps of any line that ended as asked. Of 5 starts, 2 gave the step's new bonds with no other change, and 3 took the etchant to another atom or bond. On 2 lines of the former, the saddle that was found led elsewhere. That gave no whole path that could be used.", "clusters": "A value “on a cluster” is the slab's in HSE06-D3(BJ), plus the named method's less HSE06-D3(BJ)'s on H19Cl2Ge6Si6, which is cut from each structure around the reacting atoms, with H on its 18 cut bonds. A gas is its own cluster. Those runs are PySCF's, all-electron and scalar-relativistic (X2C), with density fitting and no counterpoise correction. The functionals are in x2c-TZVPPall with added diffuse functions, and the VV10 and rVV10 terms are evaluated on densities that were converged without them. Whatever the cluster leaves out, such as most of a molecule's binding by dispersion, stays the hybrid's. As a test of the cut, the change from r²SCAN+rVV10 to HSE06-D3(BJ) in the reaction energy differs by 0.01 eV between cluster and slab, or 1% of that value. In six steps of deposition, ωB97M-V's values on a cluster lay a mean 0.07 eV (6%) from its values on the whole slab in our DFT code, mostly binding more, and 0.19 eV (25%) for one adsorption.", "zero_point_terms": "They are harmonic, from the vibrations of 9 atoms at and around the reacting bonds, with all the others held. DFT's are from central differences of 0.03 Å, which soften the turning of an X–H, so that a free H₂'s or HF's reads up to about 200i cm⁻¹. "}, "known_errors": ["For five abstractions of H from silanes and germane by H or Br atoms in the gas, whose measured activation energies are 0.03 to 0.22 eV, r²SCAN+rVV10 and HSE06-D3(BJ) gave no barrier, and CCSD(T) on r²SCAN+rVV10's paths was 67% too low, so all missed our mark. The highest step of one atom's removal didn't predict the measured activation energies of eight whole etches of Si and SiO₂, and missed our mark. Three of those, all by halogens or their atoms, had a stage for which no path to a stable product was found, and the other five were off by 0.8 eV on average (about 80%). These checks, and any counts of repeated searches, are from calculations in our DFT code, another code. The quickest 26 of 28 steps that were searched afresh in both codes had the same sort of outcome, though in one a search found only a part of the path. Their r²SCAN+rVV10 barriers and other energies differed by a mean 0.018 eV (under 2%), and by at most 0.05 eV but for two reaction energies (0.13 and 0.28 eV), whose searches probably found different products. The other 2 weren't compared.", "In a random 44 steps with a whole barrier, a harder search from another seed moved that by a mean 0.04 eV (3%), and lowered no highest saddle by over 0.05 eV, but in two it found only a barrier 0.3 or 0.5 eV (5 or 48%) higher. Of eight with a partial or stray path, it lowered one by 1.05 eV (75% of those barriers' mean). Of 11 with no barrier, it gave a saddle in one. ", "Energies are electronic ones, extrapolated to no smearing, with no zero-point, thermal or entropy terms and no spin–orbit coupling. They hold for this slab and coverage, and the slab's size wasn't varied for this case.", "A surface that earlier steps prepared may not be in its lowest form. "], "doubts": ["Semilocal DFT spreads an unpaired electron too widely, which usually lowers a radical's barriers, and can remove them.", "The alloy is one random arrangement, with each layer half Ge and every dimer Si–Ge, whereas Ge gathers at a real face.", "Some of these results are doubtful; see the notes after them."], "reacting_bonds": {"mechanism_searched": "The radical binds to the reacting Ge atom, and the bond parts. An attack on the bond's other atom is another step.", "site_and_mechanism": "directly", "bonds_to_form": ["Ge54–H83"], "bonds_to_break": ["Ge54–Ge46"]}, "outcome": "Two saddles were found on the path. The etchant first binds elsewhere (Si51–H83), so the path includes its moves there and back. One line along which DFT led the etchant did end with the step's bonds made and parted, though it gave no saddle that leads there. In r²SCAN+rVV10 its rough points rose by up to 0.07 eV, and its top lay at +0.01 eV from the reactants apart. So from that line's start the barrier of the attack itself is probably no higher than that rise.", "values": [{"quantity": "barrier, on a path where the etchant first binds elsewhere", "definition": "The energy of saddle 2 less that of intermediate 2. It's the path's largest rise from a minimum to a later saddle. Each method takes its own largest such value, among the sound states that it calculated, so in rev-vdW-DF2 and RPBE it's from the path's start to saddle 1.", "eV": {"r²SCAN+rVV10": 0.14, "HSE06-D3(BJ)": 0.28, "rev-vdW-DF2": 0.06, "RPBE": 0.21, "ωB97M-V on a cluster": 0.31}, "agreement": "The slab's 3 methods with dispersion span 0.22 eV, or 157% of r²SCAN+rVV10's value.", "zero_point_term_to_add_eV": {"r²SCAN+rVV10": 0.0}}, {"quantity": "saddle's energy from the gas, on a path where the etchant first binds elsewhere", "definition": "The energy of saddle 1 less that of the reactants apart. It's negative where the saddle lies below the gas's level.", "eV": {"r²SCAN+rVV10": 0.0, "HSE06-D3(BJ)": 0.09, "rev-vdW-DF2": -0.01, "RPBE": 0.28, "ωB97M-V on a cluster": 0.16}, "agreement": "The slab's 3 methods with dispersion lie on both sides of zero, and span 0.10 eV.", "zero_point_term_to_add_eV": {"r²SCAN+rVV10": 0.04}}, {"quantity": "reverse barrier, on a path where the etchant first binds elsewhere", "definition": "The energy of saddle 1 less that of the path's end. It's the largest such rise on the way back from the path's end.", "eV": {"r²SCAN+rVV10": 1.85, "HSE06-D3(BJ)": 1.86, "rev-vdW-DF2": 1.76, "RPBE": 1.69, "ωB97M-V on a cluster": 2.08}, "agreement": "The slab's 3 methods with dispersion span 0.10 eV, or 5% of r²SCAN+rVV10's value.", "zero_point_term_to_add_eV": {"r²SCAN+rVV10": -0.19}}, {"quantity": "largest rise, on a path where the etchant first binds elsewhere", "definition": "Each method's own largest rise from one state to a later one, between the reactants and the products, among the states that it calculated. In r²SCAN+rVV10 it's from intermediate 2 to saddle 2.", "eV": {"r²SCAN+rVV10": 0.14, "HSE06-D3(BJ)": 0.28, "rev-vdW-DF2": 0.06, "RPBE": 0.28, "ωB97M-V on a cluster": 0.31}, "agreement": "The slab's 3 methods with dispersion span 0.22 eV, or 157% of r²SCAN+rVV10's value.", "zero_point_term_to_add_eV": {"r²SCAN+rVV10": 0.0}}, {"quantity": "adsorption energy", "definition": "The energy of the path's start less that of the reactants apart. It's negative where the gas binds, before it reacts. Only places near the reacting sites were searched.", "eV": {"r²SCAN+rVV10": -0.06, "HSE06-D3(BJ)": -0.03, "rev-vdW-DF2": -0.07, "RPBE": 0.07, "ωB97M-V on a cluster": 0.0}, "agreement": "The slab's 3 methods with dispersion agree on the sign, and span 0.04 eV. RPBE, without dispersion, has the opposite sign to r²SCAN+rVV10.", "zero_point_term_to_add_eV": {"r²SCAN+rVV10": 0.02}}, {"quantity": "reaction energy", "definition": "The energy of the path's end less that of the reactants apart. It's negative where the step releases energy. The product is the minimum in which this path ends, and may not be the lowest.", "eV": {"r²SCAN+rVV10": -1.85, "HSE06-D3(BJ)": -1.76, "rev-vdW-DF2": -1.77, "RPBE": -1.41, "ωB97M-V on a cluster": -1.92}, "agreement": "The slab's 3 methods with dispersion agree on the sign, and span 0.09 eV, or 5% of r²SCAN+rVV10's value. RPBE, without dispersion, has the same sign as r²SCAN+rVV10.", "zero_point_term_to_add_eV": {"r²SCAN+rVV10": 0.22}}, {"quantity": "reaction energy to the lowest product found", "definition": "The same equation's energy, to the lowest product of a separate search over sites and conformers, which a learned potential proposed and DFT relaxed. No path to that product was calculated. This case's series take this value. Its route or site: directly. In it Ge46 is bonded to Si53, Ge38 and Ge33; Ge54 is bonded to H83, Cl81, Cl78 and Si43; H83 is bonded to Ge54.", "eV": {"r²SCAN+rVV10": -1.95, "HSE06-D3(BJ)": -1.87, "rev-vdW-DF2": -1.94, "RPBE": -1.62}, "agreement": "The slab's 3 methods with dispersion agree on the sign, and span 0.08 eV, or 4% of r²SCAN+rVV10's value. RPBE, without dispersion, has the same sign as r²SCAN+rVV10."}], "notes": ["Where two minima follow each other on the path, the saddle between them wasn't located. They can differ in conformation or in bonding.", "HSE06-D3(BJ)'s values, and any that build on them, are less sure for saddle 2, where r²SCAN+rVV10's gap is under 0.3 eV, since exact exchange on so few k-points can open a false gap."], "states": {"about": "All of these are r²SCAN+rVV10's, unless a key names another method. An atom's number is its place in the cell, and a bonded neighbour is any atom within about 1.3 times the sum of the covalent radii, which at a saddle can be a mere contact. Energies count from the surface before the step, with any arriving gas far away. An imaginary wavenumber is from DFT's curvature along a direction that the optimiser's model gave, so its size is roughly a lower limit. Stiff vibrations are the harmonic ones above 1300 cm⁻¹, of the atoms around the reacting bonds alone. An atom's moment is that within its Voronoi cell. A slab's gap and edges are those of the whole thin slab at its k-points, surface states and underside included, so they aren't the material's own. Those points omit Γ, so they can overstate even the slab's gap, and serve only to compare states. The dipole is the whole cell's, and is positive where its positive end is on top. Bader's charges are left out where their basins were doubtful, and on a slab with covalent bonds between like atoms, where their signs can mislead. Hirshfeld's are on another scale, and are usually several times smaller. ", "in_order": [{"state": "the surface before the step", "is": "a minimum", "lengths_Å": {"Ge54–Ge46": 2.52}, "bonded_neighbours_Å": {"Ge46": "Si53 2.41, Ge33 2.43, Ge38 2.49, Ge54 2.52", "Ge54": "Cl81 2.18, Cl78 2.27, Si43 2.44, Ge46 2.52"}, "hirshfeld_charges_e": {"Ge46": -0.01, "Ge54": 0.22}, "gap_eV": {"r²SCAN+rVV10": 1.43, "HSE06-D3(BJ)": 1.85}, "band_edges_from_the_vacuum_eV": {"r²SCAN+rVV10": {"highest_filled": -6.28, "lowest_empty": -4.85}, "HSE06-D3(BJ)": {"highest_filled": -6.56, "lowest_empty": -4.71}}, "dipole_e_Å": -0.9}, {"state": "the arriving gas", "is": "an atom of H", "bonded_neighbours_Å": {"H83": "none"}, "hirshfeld_charges_e": {"H83": 0.0}, "moments_muB": {"molecule": 1.0, "H83": 1.0}}, {"state": "the path's start", "is": "a minimum", "energy_eV": -0.06, "lengths_Å": {"Ge54–H83": 4.29, "Ge54–Ge46": 2.53}, "bonded_neighbours_Å": {"Ge46": "Si53 2.41, Ge33 2.43, Ge38 2.49, Ge54 2.53", "Ge54": "Cl81 2.18, Cl78 2.27, Si43 2.44, Ge46 2.53", "H83": "none"}, "hirshfeld_charges_e": {"Ge46": -0.01, "Ge54": 0.22, "H83": -0.01}, "moments_muB": {"cell": 1.0, "H83": 0.96}, "gap_eV": {"r²SCAN+rVV10": 1.42, "HSE06-D3(BJ)": 1.84}, "dipole_e_Å": -0.91}, {"state": "saddle 1", "is": "a saddle", "energy_eV": 0.0, "lengths_Å": {"Ge54–H83": 3.38, "Ge54–Ge46": 2.54}, "angles_deg": {"Ge46–Ge54–H83": 139}, "bonded_neighbours_Å": {"Ge46": "Si53 2.40, Ge33 2.44, Ge38 2.50, Ge54 2.54", "Ge54": "Cl81 2.19, Cl78 2.29, Si43 2.44, Ge46 2.54", "H83": "none"}, "hirshfeld_charges_e": {"Ge46": -0.01, "Ge54": 0.22, "H83": -0.02}, "moments_muB": {"cell": 1.0, "H83": 0.87}, "gap_eV": {"r²SCAN+rVV10": 1.38, "HSE06-D3(BJ)": 1.8}, "dipole_e_Å": -0.89}, {"state": "intermediate 1", "is": "a minimum", "energy_eV": -1.1, "lengths_Å": {"Ge54–H83": 3.01, "Ge54–Ge46": 2.54}, "other_bonds_since_the_reactants": "Si51–H83 formed, and Ge44–Si51 parted"}, {"state": "intermediate 2", "is": "a minimum", "energy_eV": -1.45, "lengths_Å": {"Ge54–H83": 1.53, "Ge54–Ge46": 2.51}, "stiff_vibrations_per_cm": [2090], "bonded_neighbours_Å": {"Ge46": "Si53 2.41, Ge33 2.46, Ge38 2.49, Ge54 2.51", "Ge54": "H83 1.53, Cl81 2.15, Cl78 2.20, Ge46 2.51", "H83": "Ge54 1.53"}, "hirshfeld_charges_e": {"Ge46": 0.0, "Ge54": 0.23, "H83": -0.07}, "moments_muB": {"cell": 1.0, "Si43": 0.52}, "gap_eV": {"r²SCAN+rVV10": 0.85, "HSE06-D3(BJ)": 1.17}, "dipole_e_Å": -0.88, "other_bonds_since_the_reactants": "Si43–Ge54 parted"}, {"state": "saddle 2", "is": "a saddle", "energy_eV": -1.31, "lengths_Å": {"Ge54–H83": 1.53, "Ge54–Ge46": 2.76}, "angles_deg": {"Ge46–Ge54–H83": 132}, "stiff_vibrations_per_cm": [2113], "bonded_neighbours_Å": {"Ge46": "Si53 2.44, Ge33 2.47, Ge38 2.48, Ge54 2.76", "Ge54": "H83 1.53, Cl81 2.21, Cl78 2.23, Si43 2.60, Ge46 2.76", "H83": "Ge54 1.53"}, "hirshfeld_charges_e": {"Ge46": 0.02, "Ge54": 0.19, "H83": -0.07}, "moments_muB": {"cell": 1.0, "Si43": 0.28, "Ge46": 0.18}, "gap_eV": {"r²SCAN+rVV10": 0.05, "HSE06-D3(BJ)": 0.33}, "dipole_e_Å": -0.92}, {"state": "the path's end", "is": "a minimum", "energy_eV": -1.85, "lengths_Å": {"Ge54–H83": 1.52, "Ge54–Ge46": 3.8}, "stiff_vibrations_per_cm": [2175], "bonded_neighbours_Å": {"Ge46": "Si53 2.37, Ge33 2.42, Ge38 2.43", "Ge54": "H83 1.52, Cl81 2.17, Cl78 2.17, Si43 2.41", "H83": "Ge54 1.52"}, "hirshfeld_charges_e": {"Ge46": 0.0, "Ge54": 0.23, "H83": -0.05}, "moments_muB": {"cell": 1.0, "Ge46": 0.52}, "gap_eV": {"r²SCAN+rVV10": 0.69, "HSE06-D3(BJ)": 1.04}, "dipole_e_Å": -0.8}]}, "structures": {"about": "Positions in Å of the reacting groups and the atoms that hold them, with the vacuum along +z. The minima and saddles are r²SCAN+rVV10's. The slab is periodic in its plane, so two bonded atoms may be printed a cell apart.", "the path's start": "Ge33 2.72 5.45 12.51; Ge38 0.11 8.31 12.48; Si43 4.09 9.84 13.91; Ge46 1.42 6.85 14.03; Si53 -0.49 6.00 15.20; Ge54 3.08 8.18 15.40; Cl78 5.25 8.05 16.07; Cl81 2.44 7.61 17.41; H83 2.94 10.70 18.86", "saddle 1": "Ge33 2.71 5.45 12.53; Ge38 0.11 8.32 12.49; Si43 4.11 9.84 13.94; Ge46 1.43 6.87 14.04; Si53 -0.49 6.02 15.20; Ge54 3.11 8.18 15.43; Cl78 5.31 8.07 16.05; Cl81 2.57 7.61 17.47; H83 3.20 10.87 17.46", "saddle 2": "Ge33 2.70 5.52 12.61; Ge38 0.07 8.35 12.48; Si43 4.19 9.78 13.79; Ge46 1.43 7.04 14.09; Si53 -0.50 6.06 15.21; Ge54 3.19 8.37 15.75; Cl78 5.38 8.17 16.13; Cl81 2.56 6.82 17.17; H83 3.03 9.62 16.61", "the path's end": "Ge33 2.72 5.50 12.55; Ge38 0.01 8.35 12.37; Si43 4.18 9.78 13.98; Ge46 1.36 7.00 13.87; Si53 -0.42 6.01 15.09; Ge54 3.81 8.80 16.15; Cl78 5.90 8.40 16.55; Cl81 2.85 6.90 16.53; H83 3.45 9.69 17.33"}, "notes_on_the_results": {"doubts": ["The layer is crowded, with a Cl of the reacting atom 3.04 Å from another atom's, and the energies include that strain or its relief.", "By intermediate 1, Si51–H83 formed, and Ge44–Si51 parted too. The equation doesn't show that, and the energies include it.", "By intermediate 2, Si43–Ge54 parted too. The equation doesn't show that, and the energies include it.", "At saddle 1 none of the step's own bonds is clearly forming or breaking: each is either well beyond a bond's length or little changed by the unstable mode, in which H83 moves most. So it's either a very loose saddle or that of another motion on the way, such as a group's turning. Values that rest on it are this path's, and a better path may lie lower."]}, "run_times": ["search for the lowest product with the learned potential PET-MAD and D3(BJ), 2 runs (82 to 83 atoms): 189 to 259 s each on 16 vCPUs (AMD EPYC).", "relaxations with the learned potential PET-MAD and D3(BJ) (82 atoms): 155 s on 8 vCPUs (AMD EPYC).", "search for the step's paths with the learned potential PET-MAD and D3(BJ) (83 atoms): 2,868 s on 16 vCPUs (Intel Xeon).", "starts for a second search with the learned potential PET-MAD and D3(BJ) (83 atoms): 134 s on 8 vCPUs (AMD EPYC).", "searches for saddles and their ends with a learned potential, and not DFT (83 atoms): 113 s on one shared H100.", "single points on a second search's paths with the learned potential PET-MAD and D3(BJ) (83 atoms): 61 s on 4 vCPUs (AMD EPYC).", "first guesses at the step's saddles with the learned potential PET-MAD and D3(BJ) (83 atoms): 156 s on 16 vCPUs (AMD EPYC).", "relaxations with a learned potential, and not DFT (83 atoms): 13 s on one shared H100.", "checks of the proposed structures with the learned potential PET-MAD and D3(BJ) (83 atoms): 28 s on 8 vCPUs (AMD EPYC).", "search for open lines to the bond with the learned potential PET-MAD and D3(BJ) (83 atoms): 300 s on 16 vCPUs (AMD EPYC).", "search for an intact product with the learned potential PET-MAD and D3(BJ) (83 atoms): 456 s on 16 vCPUs (AMD EPYC).", "single points of a molecule or a capped cluster in HSE06-D3(BJ), ωB97M-V, r²SCAN+rVV10, in a triple-zeta basis, in PySCF, 6 runs (32 to 33 atoms): 558 to 1,800 s each on 32 vCPUs (AMD EPYC, Intel Xeon).", "single points of a molecule or a capped cluster in HSE06-D3(BJ), ωB97M-V, r²SCAN+rVV10, in a triple-zeta basis, in PySCF (1 atoms): 7 s on 8 vCPUs (Intel Xeon)."]}